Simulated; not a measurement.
{"material": "amorphous Fe₇₂B₁₄Co₁₄", "nominal_atomic_percent": {"B": 14.0, "Co": 14.0, "Fe": 72.0}, "how_its_cells_were_made": "The learned potential PET-OMat-S 1.0 cooled 4 melts of about 100 atoms (starting temperature 2600 to 2900 K) at 71 to 80 K/ps, with its pressure corrected to DFT's, to 45% of their starting temperature, and then to 300 K in a few ps. VASP, in r²SCAN at one k-point, with collinear spin from a ferromagnetic start, then relaxed each glass's atoms and volume at 0 K. So fast a quench leaves more disorder than a real glass has, and the composition may really crystallise or unmix.", "cell": "Number 4 of 4. One cell's values scatter about the glass's.", "atoms_in_the_cell": {"B": 14, "Co": 14, "Fe": 72}, "structure": {"method": "A learned potential's quench, relaxed in r²SCAN by VASP.", "cubic_cell_side_angstrom": 10.296, "positions_angstrom": {"B": [[7.33, 6.82, 5.12], [8.74, 2.99, 5.33], [7.54, 4.81, 8.02], [3.89, 9.27, 4.52], [2.91, 3.56, 2.18], [2.4, 9.96, 1.92], [6.49, 4.89, 2.53], [1.16, 1.47, 5.42], [9.18, 1.91, 8.52], [6.09, 1.81, 3.04], [8.15, 10.12, 6.08], [2.26, 4.48, 5.63], [2.11, 9.72, 8.64], [4.41, 6.31, 5.09]], "Co": [[0.02, 0.29, 2.11], [1.17, 5.99, 4.33], [6.89, 6.6, 8.88], [3.19, 8.08, 9.12], [2.86, 7.83, 1.15], [8.29, 6.17, 6.74], [2.8, 6.4, 6.3], [2.08, 5.89, 9.67], [5.83, 0.44, 1.38], [2.69, 2.57, 6.63], [5.79, 4.12, 8.77], [5.64, 0.03, 3.95], [9.35, 9.48, 0.23], [1.61, 0.03, 6.73]], "Fe": [[0.06, 0.05, 8.5], [0.02, 4.97, 0.53], [0.78, 2.6, 8.06], [6.89, 3.83, 6.15], [9.44, 7.43, 4.66], [3.89, 4.98, 0.72], [3.79, 10.1, 0.21], [4.18, 9.07, 2.51], [9.89, 9.97, 4.51], [7.89, 0.65, 2.56], [9.49, 1.35, 6.48], [4.84, 6.41, 2.56], [6.52, 8.57, 2.21], [1.72, 4.76, 7.7], [8.8, 8.05, 8.7], [7.52, 6.6, 3.11], [4.97, 3.63, 2.64], [3.94, 1.31, 2.76], [4.35, 6.07, 8.69], [1.45, 8.3, 5.45], [7.2, 8.28, 6.69], [7.55, 3.25, 3.5], [7.63, 9.02, 4.43], [5.79, 6.28, 6.72], [7.44, 1.38, 4.94], [1.08, 8.33, 2.82], [9.33, 2.61, 1.69], [4.11, 2.42, 0.58], [5.57, 8.61, 8.44], [8.99, 4.96, 4.58], [5.16, 7.58, 0.37], [0.2, 1.73, 10.22], [6.0, 5.19, 4.49], [3.36, 4.89, 3.91], [2.46, 2.66, 4.17], [1.1, 7.85, 8.08], [6.23, 5.34, 0.58], [3.62, 0.7, 5.49], [7.91, 0.03, 8.15], [6.66, 2.85, 1.08], [9.22, 3.84, 7.2], [5.58, 7.89, 4.5], [7.04, 9.2, 10.24], [4.97, 2.21, 7.24], [0.54, 3.51, 5.57], [8.37, 4.74, 1.79], [0.41, 7.42, 0.28], [8.95, 8.58, 2.38], [1.99, 5.85, 1.94], [1.36, 9.7, 0.22], [2.48, 1.4, 9.23], [6.01, 0.11, 6.5], [0.29, 6.11, 6.44], [8.22, 6.9, 0.57], [7.25, 2.41, 8.04], [8.1, 1.25, 10.27], [5.14, 2.61, 4.83], [1.95, 0.08, 3.91], [5.67, 1.04, 9.3], [9.63, 5.78, 8.72], [9.95, 6.36, 2.5], [0.74, 4.01, 2.85], [9.66, 8.85, 6.65], [8.5, 3.75, 9.7], [10.06, 2.0, 3.9], [4.24, 4.47, 6.4], [3.9, 0.03, 7.88], [1.85, 3.56, 0.31], [1.79, 1.72, 1.82], [3.51, 3.61, 8.78], [4.13, 8.31, 6.42], [3.09, 7.44, 3.95]]}}, "density": {"method": "The volume that VASP's r²SCAN gave after the learned potential's quench.", "known_error": "Against 31 measured amorphous metals it was 3% high on average, and its root-mean-square error in a change was 9%.", "g_per_cm3": 7.6}}